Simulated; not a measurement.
{"defect": "a vacancy of As", "passivant": "S", "place": "2.0 Å into the In₀.₅Ga₀.₅As from interface 1, the upper cation-terminated (001) face of In₀.₅Ga₀.₅As under Al₂O₃", "stack": "Al₂O₃ on cation-terminated In₀.₅Ga₀.₅As(001)", "series": ["the passivants of one As vacancy (at As89, a vacancy of As) in a stack of Al₂O₃ on cation-terminated In₀.₅Ga₀.₅As(001), by the passivant"], "model": "The clean cell has 262 atoms and is 11.8 × 11.7 Å in the plane. It repeats 19 Å of In₀.₅Ga₀.₅As and 13 Å of amorphous Al₂O₃, with no vacuum. The cell is a periodic stack of 19 Å of In₀.₅Ga₀.₅As(001), at its own r²SCAN lattice in the plane, and 13 Å of amorphous Al₂O₃, of about 3.2 g/cm³. The alloy is ordered, with In and Ga in alternate planes that are normal to the interface. The channel's two faces have 19 In–O, 14 Ga–O and 2 Ga–H bonds. The film has just enough oxygen to close every shell. The learned potentials NEP89 and PET-MAD melted the film and cooled it over about 140 ps, with restraints that kept the faces' chosen bonds, the layers and a small dipole, and kept it from crystallising. It was chosen from several such quenches for a clean gap and a weak field in the channel, in r²SCAN. r²SCAN made and undid 12 defects in it, to let it settle, and relaxed its atoms and its period. A real interface has many local structures, and this is only one model. The disorder of so small a cell leaves a built-in field of about 0.5 V/nm in the film, in HSE06, which shifts its levels with depth.", "method": "Plane-wave PAW DFT in our DFT code, with waves that fade out about a cutoff of 510 eV and end at 561, the one k-point (¼, ¼, ¼) and 0.01 eV of Gaussian smearing. The meta-GGA r²SCAN and the screened hybrid HSE06 each relaxed all the atoms, at a fixed lattice. The learned potential PET-MAD, which knows no charge, relaxed 76 starts of the bare defect and 48 with the passivant, and proposed their forms. Rough neutral single points, and then the relaxed states' orbitals, suggested which charges could be stable with the Fermi level between about -1.6 and 2.5 eV on HSE06's scale below. No charge past ±4 was tried, nor past ±2 in a cell that differs from the clean one only by an O atom or an added H. r²SCAN relaxed the likeliest forms, and any that were built by rule, with the charge +3, +2, +1, 0, −1, −2, −3 or −4 when bare and +1, 0 or −1 with the passivant. In each charge that the bare defect or the passivated one held, it also relaxed any new form among the lowest two that another learned potential found from those forms and 32 or more distortions. For the bare and the passivated defect that search had two rounds, whose starts and forms are counted together, repeats included. The second had more and other distortions, and handed up to twice as many forms to r²SCAN. Forms in which two of the alloy's own unlike atoms had changed places were dropped, and the lowest were relaxed again with those changed back. HSE06 relaxed the lowest of them, and further starts. Each charge's lowest state was then solved again with a free spin and a search for lower electronic states. A charge counts only if it stays at the defect, and its periodic images are removed by this study's own solution of Komsa and Pasquarello's model for layered dielectrics. The single points are only of the charges that HSE06 holds. So small a cell can't show a shallow level. A layer's band edges are calculated apart, in the same functional on a k-mesh, and lined up by the potential at its inner atoms. They are the bulk material's, and lack a thin layer's confinement, though a monolayer's are those of the lone sheet. A crystal's have r²SCAN's shift from spin–orbit coupling, which nothing else has, and a glass's lie in the tails of its bands. No energy has vibrations or temperature.", "known_errors": "Against 10 measured activation energies of H₂'s reaction with dangling bonds and of the H's loss, with zero-point terms, HSE06 was 0.35 eV off on average (16% of their size). That missed our marks, but beat predicting no change between like cases. The others' mean misses were: HISS 0.36 eV (17%), r²SCAN 0.39 eV (18%). At the Si and Ge of a channel, its barriers counted from H₂ in the gas were on average 0.33 eV too low (21%), and its energies to free an H atom 0.48 eV too high (18%). Some of the measured barriers count from H₂ dissolved in the oxide, which could move that first error by 0.1 eV (6%) either way. Those are all in Si, SiGe, SiC or SiO₂, and no other material's, passivant's or step's energy was checked. r²SCAN's anharmonic X–H stretches were on average 2.6% from 12 measured ones, some of them on free surfaces. That failed our check, as it did no better between like cases than predicting no change. Against 10 measured levels of dangling bonds at Si and SiC under SiO₂, HSE06 was 0.58 eV off on average (28% of the gap). That failed our check, as it did no better between like cases than predicting no change. On Si its +1/0 levels were on average 0.31 eV too low (28%), and its 0/−1 levels 0.13 eV too high (12%). On SiC those of a C adatom over a second-layer C, which may not be the measured centre, were 2.01 eV too high (62%). Against 46 measured levels of main-group defects in bulk crystals, placed in the middle of such stacks' channels, HSE06 gave a value for 43, and was 0.13 eV off on average (7% of the gap). That missed our marks, but beat predicting no change between like cases. Against 24 measured levels of transition metals placed likewise, HSE06 was 0.18 eV off on average (13% of the gap). That passed our check. Against 9 measured levels in insulators, which are less surely assigned, HSE06 gave a value for 7, and was 0.54 eV off on average (8% of the insulator's calculated gap), mostly too low. That missed our marks, but beat predicting no change between like cases. Against 36 measured valence offsets at insulators, HSE06 was 0.73 eV off on average (36% of their size), mostly too low. That missed our marks, but beat predicting no change between like cases. HSE06's isotropic hyperfine couplings were a median of 22% from 9 measured ones. That missed our marks, but beat predicting no change between like cases. This stack's HSE06 barrier for holes from In₀.₅Ga₀.₅As into amorphous Al₂O₃, as a mean over its interfaces, is 0.50 eV (19%) under one laboratory's measurement. This stack's HSE06 barrier for electrons from the valence edge of In₀.₅Ga₀.₅As into amorphous Al₂O₃, as a mean over its interfaces, is 0.08 eV (2%) under the median of 2 laboratories' measurements. A 4×4 k-mesh moved r²SCAN's formation energies of seven defects by up to 0.03 eV (about 1%) in a stack on Si that is 12 Å wide, and a Si vacancy's by 0.18 eV (about 5%) in one of 11 Å. The search for forms had one round unless the method says two, and it can miss a lower one, above all in a glass. After one round, a harder search put some charge over 0.1 eV lower in r²SCAN in 18 of 70 random defects, by 0.55 eV on average (19% of those formation energies) and up to 1.3. After two, a third round did so in 8 of 50 others, by 0.47 eV on average (23% of those formation energies) and up to 1.0. A state with fewer than two unpaired electrons had our DFT code's light search for lower electronic states, and its standard one lowered none of 180 such states. In 139 defects, VASP's r²SCAN levels on the same structures differed by 0.02 eV on average (0.8% of the first layer's HSE06 gap). In 73 cases drawn at random, a wider search from another seed found a passivated form over 0.1 eV lower in r²SCAN for 21, by up to 3.44 eV (74% of its binding energy). In 69 cases, VASP's r²SCAN binding energy on the same structures differed by 0.03 eV on average (0.5%).", "notes": ["At a level outside the gap of In₀.₅Ga₀.₅As, one of the two charges would in time give its carrier to those bands. It stays at the defect here, since this thin cell's gap is wider or its own atoms hold it.", "Bare: In HSE06 these atoms have left their sites in the clean stack, by up to 1.9 Å: in charge +1, 0, −1, −2 and −3, In99. The energies and levels of such a charge include that rearrangement.", "Bare: In a separate study of the same states, a cell of twice the area moved HSE06's level +2/+1 by +0.11 eV (21% of the gap), 0/−1 by +0.12 eV (24% of the gap), −1/−2 by -0.28 eV (53% of the gap) and −2/−3 by +0.15 eV (29% of the gap). So the levels aren't converged to better than that."], "conventions": "Edges, levels and orbitals count from each functional's own valence edge of In₀.₅Ga₀.₅As, where that layer comes nearest to the bare defect. A built-in field makes that edge vary with depth, which moves any energy that changes the charge. A binding energy is what it takes to remove the passivant, and a reaction energy is negative where passivation gives energy off. A solid element has its r²SCAN structure, a dense k-mesh, and no spin unless it's Cr, Mn, Fe, Co or Ni. An energy at an edge or at mid-gap has the Fermi level there in In₀.₅Ga₀.₅As, and each defect in its lowest held charge. Atoms keep their numbers in the clean stack, added ones follow those, and z runs across the layers. Each near atom is at its periodic image nearest the defect, so a bond may cross the cell's edge. An IAO charge is an atom's charge in our DFT code's intrinsic atomic orbitals.", "band_edges_eV": {"HSE06": {"In₀.₅Ga₀.₅As": {"valence": 0.0, "conduction": 0.52}, "amorphous Al₂O₃": {"valence": -2.37, "conduction": 3.06}}, "HISS": {"In₀.₅Ga₀.₅As": {"valence": 0.0, "conduction": 0.84}, "amorphous Al₂O₃": {"valence": -2.88, "conduction": 3.63}}, "TASK": {"In₀.₅Ga₀.₅As": {"valence": 0.0, "conduction": 0.83}, "amorphous Al₂O₃": {"valence": -1.91, "conduction": 4.21}}, "r²SCAN": {"In₀.₅Ga₀.₅As": {"valence": 0.0, "conduction": 0.19}, "amorphous Al₂O₃": {"valence": -1.75, "conduction": 2.62}}, "G₀W₀ from HSE06, in the bulk crystal, on HSE06's scale, with no like correction to the defect's levels": {"known_error": "G₀W₀'s edges aren't shown to be better than the hybrids'. It has no vertex terms or vibrations, its gap of Si is 1.41 eV, or 26% over the 1.12 measured at room temperature, and a start from r²SCAN made seven crystals' gaps 6 to 15% narrower.", "In₀.₅Ga₀.₅As": {"valence": -0.53, "conduction": 0.14}}}, "binding_energy_eV": {"against a free S atom": {"with both in charge +1": {"HSE06": 5.16, "HISS": 5.34, "r²SCAN": 5.31}, "with both in charge 0": {"HSE06": 4.47, "HISS": 4.58, "r²SCAN": 4.6}, "with both in charge −1": {"HSE06": 4.01, "HISS": 4.06, "r²SCAN": 4.09}, "at the valence edge": {"HSE06": 5.16, "HISS": 5.34, "r²SCAN": 5.31}, "at mid-gap": {"HSE06": 5.16, "HISS": 5.34, "r²SCAN": 5.31}, "at the conduction edge": {"HSE06": 5.16, "HISS": 5.34, "r²SCAN": 5.31}}}, "reaction_energy_at_mid-gap_eV": {"exchanging atoms with orthorhombic S₈": {"HSE06": -2.31, "HISS": -2.65, "r²SCAN": -2.36}, "from H₂S, giving off H₂": {"HSE06": -1.89, "HISS": -2.15, "r²SCAN": -2.08}}, "effect on the gap of In₀.₅Ga₀.₅As": {"bare, it has the charge +1 across the gap, as a fixed charge or an ionised donor; with the passivant, it has the charge +1 across the gap, as a fixed charge or an ionised donor": ["HSE06", "HISS", "r²SCAN"], "bare, it has a deep level in the gap; with the passivant, it has the charge +1 across the gap, as a fixed charge or an ionised donor": ["TASK"]}, "lowest_held_charges_as_the_Fermi_level_rises_through_that_gap": {"bare": {"HSE06": ["+1"], "HISS": ["+1"], "TASK": ["+1", "0", "−1"], "r²SCAN": ["+1"]}, "passivated": {"HSE06": ["+1"], "HISS": ["+1"], "TASK": ["+1"], "r²SCAN": ["+1"]}}, "charge_transition_levels_eV": {"bare": {"+3/+2, which are never the lowest together in HSE06": {"HSE06": 0.21, "HISS": 0.36, "TASK": -0.17, "r²SCAN": -0.05}, "+3/+1": {"HSE06": -0.4, "HISS": -0.27, "TASK": -0.74, "r²SCAN": -0.62}, "+1/0": {"HISS": 0.94, "TASK": 0.5, "r²SCAN": 0.44}, "−1/−3": {"HSE06": 1.46, "HISS": 1.72, "TASK": 1.57, "r²SCAN": 1.17}}, "passivated": {"+1/0, which are never the lowest together in HSE06": {"HSE06": 1.41, "HISS": 1.7, "TASK": 1.25, "r²SCAN": 1.15}, "+1/−1": {"HSE06": 1.3, "HISS": 1.61, "TASK": 1.19, "r²SCAN": 1.07}, "0/−1, which are never the lowest together in HSE06": {"HSE06": 1.19, "HISS": 1.51, "TASK": 1.13, "r²SCAN": 1.0}}}, "agreement_of_the_functionals": {"spread_of_the_binding_energy_at_mid-gap": "0.18 eV, or 3% of HSE06's binding energy", "all_give_the_reaction_with_the_elements_one_sign": true}, "bare_at_mid-gap_in_HSE06": [{"charge": "+1", "net_spin_moment_mu_B": 0, "atoms": [{"atom": "Ga84", "bonds_angstrom": {"As92": 2.464, "As74": 2.495, "As75": 2.507, "In99": 2.944}, "bond_angles_degrees": [81.7, 106.8, 107.2, 110.1, 115.7, 130.1], "iao_charge": 0.06, "iao_charge_in_the_clean_stack": 0.11}, {"atom": "Ga98", "bonds_angstrom": {"O110": 1.849, "O107": 1.861, "O113": 1.9, "As90": 2.331}, "bond_angles_degrees": [85.5, 101.9, 106.5, 107.9, 110.7, 133.2], "iao_charge": 0.85, "iao_charge_in_the_clean_stack": 0.67}, {"atom": "In81", "bonds_angstrom": {"As94": 2.577, "As78": 2.579, "As73": 2.59}, "bond_angles_degrees": [116.0, 117.4, 118.0], "iao_charge": 0.4, "iao_charge_in_the_clean_stack": 0.25}, {"atom": "In99", "bonds_angstrom": {"O105": 2.165, "O111": 2.237, "O137": 2.245, "Ga84": 2.944}, "bond_angles_degrees": [79.0, 82.0, 91.6, 104.1, 112.0, 162.1], "iao_charge": 0.78, "iao_charge_in_the_clean_stack": 0.95}, {"atom": "As96", "bonds_angstrom": {"Ga104": 2.439, "Ga88": 2.472, "In83": 2.617}, "bond_angles_degrees": [94.6, 98.1, 99.5], "iao_charge": -0.2, "iao_charge_in_the_clean_stack": -0.18}, {"atom": "O184", "bonds_angstrom": {"Al202": 1.709, "Al143": 1.786, "Al207": 1.833}, "bond_angles_degrees": [89.6, 127.3, 135.0], "iao_charge": -0.92, "iao_charge_in_the_clean_stack": -0.9}, {"atom": "In101", "bonds_angstrom": {"O108": 2.123, "O235": 2.199, "As95": 2.602, "As90": 2.748}, "bond_angles_degrees": [90.1, 106.1, 108.6, 109.5, 117.2, 123.4], "iao_charge": 0.89, "iao_charge_in_the_clean_stack": 0.93}, {"atom": "O113", "bonds_angstrom": {"Al180": 1.787, "Al210": 1.84, "Ga98": 1.9}, "bond_angles_degrees": [94.2, 126.4, 138.4], "iao_charge": -0.87, "iao_charge_in_the_clean_stack": -0.89}], "distances_across_the_defect_angstrom": {"Ga84–In99": 2.94, "Ga98–In99": 4.06, "Ga84–In81": 4.58, "In81–In99": 4.59, "Ga98–In81": 5.11, "Ga84–Ga98": 5.23}, "new_bonds_angstrom": {"Ga84–In99": 2.94, "Ga98–O113": 1.9, "In99–O137": 2.24, "Al143–O184": 1.79}, "broken_bonds_angstrom": {"As96–In99": 3.88, "In99–O184": 3.67, "In101–O113": 2.91, "O112–Al143": 3.05}, "largest_move_of_a_host_atom_angstrom": {"within 5 Å": 1.59, "beyond": 0.49}, "localised_orbitals": [{"eV": 1.21, "spin": "both", "filling": 0.0, "share_on_the_near_atoms": 0.51, "largest_shares": {"Ga84": 0.12, "In81": 0.12, "In99": 0.09, "As92": 0.03}}, {"eV": 1.44, "spin": "both", "filling": 0.0, "share_on_the_near_atoms": 0.46, "largest_shares": {"In81": 0.17, "Ga84": 0.07, "In99": 0.06, "As73": 0.04}}], "included_correction_for_periodic_images_eV": 0.04}], "passivated_in_HSE06": [{"charge": "+1", "net_spin_moment_mu_B": 0, "atoms": [{"atom": "S263", "bonds_angstrom": {"In99": 2.38, "Ga84": 2.385, "In81": 2.653}, "bond_angles_degrees": [102.8, 118.1, 123.5], "iao_charge": -0.3}, {"atom": "As96", "bonds_angstrom": {"Ga104": 2.443, "Ga88": 2.479, "In83": 2.628}, "bond_angles_degrees": [95.5, 98.1, 99.7], "iao_charge": -0.22, "iao_charge_in_the_clean_stack": -0.18}, {"atom": "In99", "bonds_angstrom": {"O105": 2.064, "O111": 2.08, "O137": 2.14, "S263": 2.38}, "bond_angles_degrees": [86.1, 87.1, 116.2, 118.4, 119.3, 121.3], "iao_charge": 1.11, "iao_charge_in_the_clean_stack": 0.95}, {"atom": "O184", "bonds_angstrom": {"Al202": 1.714, "Al143": 1.8, "Al207": 1.848}, "bond_angles_degrees": [88.4, 131.2, 131.8], "iao_charge": -0.92, "iao_charge_in_the_clean_stack": -0.9}, {"atom": "In101", "bonds_angstrom": {"O108": 2.127, "O235": 2.213, "As95": 2.602, "As90": 2.74}, "bond_angles_degrees": [91.4, 105.3, 109.2, 109.8, 117.3, 122.5], "iao_charge": 0.87, "iao_charge_in_the_clean_stack": 0.93}, {"atom": "O113", "bonds_angstrom": {"Al180": 1.786, "Al210": 1.844, "Ga98": 1.912}, "bond_angles_degrees": [94.0, 126.6, 138.9], "iao_charge": -0.87, "iao_charge_in_the_clean_stack": -0.89}, {"atom": "O112", "bonds_angstrom": {"Al180": 1.699, "Ga100": 1.772}, "bond_angles_degrees": [161.7], "iao_charge": -0.88, "iao_charge_in_the_clean_stack": -0.86}, {"atom": "Al143", "bonds_angstrom": {"O162": 1.723, "O105": 1.736, "O238": 1.787, "O184": 1.8}, "bond_angles_degrees": [86.3, 92.5, 105.6, 114.9, 123.4, 126.3], "iao_charge": 1.34, "iao_charge_in_the_clean_stack": 1.33}], "new_bonds_angstrom": {"In81–S263": 2.65, "Ga84–S263": 2.38, "Ga98–O113": 1.91, "In99–O137": 2.14, "In99–S263": 2.38, "Al143–O184": 1.8}, "broken_bonds_angstrom": {"As96–In99": 3.81, "In99–O184": 3.29, "In101–O113": 2.98, "O112–Al143": 2.98}, "largest_move_of_a_host_atom_angstrom": {"within 5 Å": 1.32, "beyond": 0.86}, "included_correction_for_periodic_images_eV": 0.0, "near_atoms_angstrom": {"S263": [0.02, -0.01, -0.05], "In99": [-0.22, 1.14, 2.02], "Ga84": [1.17, 1.58, -1.41], "In81": [-1.92, -1.43, -1.17], "O107": [-0.3, -2.5, 2.46], "Ga98": [1.51, -2.63, 2.03], "As74": [2.53, 0.04, -2.73], "O111": [-1.11, 0.07, 3.56], "O105": [-0.4, 3.2, 2.02], "As73": [-0.22, -2.8, -2.65], "As92": [2.51, 2.93, 0.2], "O137": [1.44, 1.4, 3.34], "O110": [2.45, -1.26, 2.86], "As75": [-0.31, 3.11, -2.64], "As90": [2.74, -3.3, 0.15], "Al145": [-0.72, -1.63, 3.94], "As78": [-3.44, 0.11, -2.64], "As96": [-3.34, 2.77, 0.56], "Ga100": [0.96, 4.43, 1.34], "In83": [-2.08, 4.37, -1.09], "Ga88": [-4.74, 1.58, -1.11], "Al143": [-1.05, 3.75, 3.53], "Al202": [-1.46, 0.96, 5.06], "O184": [-1.93, 2.51, 4.48], "O113": [2.13, -3.71, 3.48], "Al210": [2.5, -2.27, 4.57], "O238": [0.32, 3.76, 4.67], "O112": [1.34, 5.38, 2.79], "O162": [-2.49, 4.7, 3.65], "In101": [4.56, -4.37, 1.89], "Ga104": [-4.95, 4.44, 1.33], "Al180": [2.19, -5.44, 3.94], "Al207": [-2.89, 3.87, 5.28], "O108": [-5.87, -3.04, 2.77], "O235": [3.99, -5.76, 3.52], "As95": [5.69, -5.72, -0.02]}}, {"charge": "0", "net_spin_moment_mu_B": 1, "atoms": [{"atom": "S263", "bonds_angstrom": {"Ga84": 2.324, "In81": 2.551, "In99": 2.564}, "bond_angles_degrees": [98.3, 111.3, 115.4], "iao_charge": -0.31}, {"atom": "In99", "bonds_angstrom": {"O111": 2.209, "O105": 2.224, "S263": 2.564, "As96": 2.873}, "bond_angles_degrees": [80.7, 104.0, 104.4, 105.1, 111.5, 141.3], "iao_charge": 0.68, "iao_charge_in_the_clean_stack": 0.95}, {"atom": "O184", "bonds_angstrom": {"Al202": 1.717, "Al143": 1.802, "Al207": 1.834}, "bond_angles_degrees": [89.1, 128.2, 133.3], "iao_charge": -0.91, "iao_charge_in_the_clean_stack": -0.9}, {"atom": "In101", "bonds_angstrom": {"O108": 2.134, "O235": 2.211, "As95": 2.618, "As90": 2.74}, "bond_angles_degrees": [89.8, 105.8, 107.5, 108.6, 118.4, 124.1], "iao_charge": 0.88, "iao_charge_in_the_clean_stack": 0.93}, {"atom": "O113", "bonds_angstrom": {"Al180": 1.789, "Al210": 1.857, "Ga98": 1.935}, "bond_angles_degrees": [92.3, 126.3, 140.7], "iao_charge": -0.87, "iao_charge_in_the_clean_stack": -0.89}, {"atom": "O112", "bonds_angstrom": {"Al180": 1.698, "Ga100": 1.781}, "bond_angles_degrees": [165.5], "iao_charge": -0.89, "iao_charge_in_the_clean_stack": -0.86}, {"atom": "Al143", "bonds_angstrom": {"O105": 1.722, "O162": 1.738, "O238": 1.782, "O184": 1.802}, "bond_angles_degrees": [85.2, 92.9, 109.4, 115.2, 120.5, 125.5], "iao_charge": 1.33, "iao_charge_in_the_clean_stack": 1.33}], "new_bonds_angstrom": {"In81–S263": 2.55, "Ga84–S263": 2.32, "Ga98–O113": 1.93, "In99–S263": 2.56, "Al143–O184": 1.8}, "broken_bonds_angstrom": {"In99–O184": 3.12, "In101–O113": 2.89, "O112–Al143": 2.99}, "largest_move_of_a_host_atom_angstrom": {"within 5 Å": 1.17, "beyond": 0.89}, "hirshfeld_spins": {"In99": 0.35, "As96": 0.12, "S263": 0.1, "O111": 0.06}, "hyperfine_couplings_MHz": [{"atom": "In99", "isotope": "In-115", "isotropic": 7450.8, "principal_values": [7409.3, 7415.8, 7527.4]}, {"atom": "As96", "isotope": "As-75", "isotropic": 982.6, "principal_values": [954.8, 965.1, 1028.0]}, {"atom": "Ga104", "isotope": "Ga-69", "isotropic": 286.7, "principal_values": [276.4, 279.1, 304.5]}, {"atom": "O111", "isotope": "O-17", "isotropic": -93.1, "principal_values": [-110.1, -84.6, -84.5]}], "localised_orbitals": [{"eV": 0.82, "spin": "up", "filling": 1.0, "share_on_the_near_atoms": 0.54, "largest_shares": {"In99": 0.3, "As96": 0.14, "S263": 0.1, "O111": 0.06}}], "included_correction_for_periodic_images_eV": 0.0}, {"charge": "−1", "net_spin_moment_mu_B": 0, "atoms": [{"atom": "S263", "bonds_angstrom": {"Ga84": 2.387, "Ga98": 2.424, "In81": 2.634, "In99": 2.873}, "bond_angles_degrees": [77.0, 103.2, 103.8, 114.0, 123.1, 125.2], "iao_charge": -0.26}, {"atom": "In99", "bonds_angstrom": {"O111": 2.253, "S263": 2.873, "As96": 3.001}, "bond_angles_degrees": [91.0, 106.1, 136.2], "iao_charge": 0.45, "iao_charge_in_the_clean_stack": 0.95}, {"atom": "O105", "bonds_angstrom": {"Al143": 1.691, "Ga100": 1.824}, "bond_angles_degrees": [112.3], "iao_charge": -0.89, "iao_charge_in_the_clean_stack": -0.86}, {"atom": "O184", "bonds_angstrom": {"Al202": 1.714, "Al143": 1.804, "Al207": 1.832}, "bond_angles_degrees": [90.0, 126.2, 133.6], "iao_charge": -0.91, "iao_charge_in_the_clean_stack": -0.9}, {"atom": "O112", "bonds_angstrom": {"Al180": 1.689, "Ga100": 1.775}, "bond_angles_degrees": [169.5], "iao_charge": -0.9, "iao_charge_in_the_clean_stack": -0.86}, {"atom": "Al143", "bonds_angstrom": {"O105": 1.691, "O162": 1.746, "O184": 1.804, "O238": 1.817}, "bond_angles_degrees": [84.7, 91.4, 111.5, 118.7, 120.6, 124.5], "iao_charge": 1.33, "iao_charge_in_the_clean_stack": 1.33}], "new_bonds_angstrom": {"In81–S263": 2.63, "Ga84–S263": 2.39, "Ga98–S263": 2.42, "In99–S263": 2.87, "Al143–O184": 1.8}, "broken_bonds_angstrom": {"In99–O105": 3.24, "In99–O184": 3.38, "O112–Al143": 3.13}, "largest_move_of_a_host_atom_angstrom": {"within 5 Å": 1.44, "beyond": 0.98}, "localised_orbitals": [{"eV": 0.32, "spin": "both", "filling": 1.0, "share_on_the_near_atoms": 0.42, "largest_shares": {"In99": 0.25, "As96": 0.2, "S263": 0.05, "As95": 0.05}}], "included_correction_for_periodic_images_eV": 0.05}], "higher_forms_with_the_passivant": {"charge +1": {"r²SCAN": [{"eV_higher": 0.21, "net_spin_moment_mu_B": 0, "new_bonds_angstrom": {"In81–S263": 2.6, "Ga84–S263": 2.37, "Ga98–O113": 1.93, "In99–S263": 2.47, "Al143–O184": 1.83}, "broken_bonds_angstrom": {"In99–O184": 2.99, "In101–O113": 2.95, "O112–Al143": 2.77}}, {"eV_higher": 0.39, "net_spin_moment_mu_B": 0, "new_bonds_angstrom": {"In81–S263": 2.67, "Ga84–S263": 2.44, "Ga98–S263": 2.52, "In99–S263": 2.8}}]}, "charge 0": {"HSE06": [{"eV_higher": 0.15, "net_spin_moment_mu_B": 1, "new_bonds_angstrom": {"In81–S263": 2.67, "Ga84–S263": 2.43, "Ga98–S263": 2.49, "In99–S263": 2.65, "Al143–O184": 1.82}, "broken_bonds_angstrom": {"In99–O184": 3.03, "O112–Al143": 2.8}}], "r²SCAN": [{"eV_higher": 0.1, "net_spin_moment_mu_B": 1, "new_bonds_angstrom": {"In81–S263": 2.68, "Ga84–S263": 2.43, "Ga98–S263": 2.48, "In99–S263": 2.65, "Al143–O184": 1.84}, "broken_bonds_angstrom": {"In99–O184": 3.0, "O112–Al143": 2.66}}]}, "charge −1": {"HSE06": [{"eV_higher": 0.06, "net_spin_moment_mu_B": 0, "new_bonds_angstrom": {"In81–S263": 2.51, "Ga84–S263": 2.28, "Ga98–O113": 1.95, "In99–S263": 2.78, "Al143–O184": 1.8}, "broken_bonds_angstrom": {"In99–O105": 3.18, "In99–O184": 3.42, "In101–O113": 2.83, "O112–Al143": 3.2}}], "r²SCAN": [{"eV_higher": 0.1, "net_spin_moment_mu_B": 0, "new_bonds_angstrom": {"In81–S263": 2.53, "Ga84–S263": 2.28, "Ga98–O113": 1.96, "In99–S263": 2.75, "Al143–O184": 1.8}, "broken_bonds_angstrom": {"In99–O105": 3.06, "In99–O184": 3.38, "In101–O113": 2.77, "O112–Al143": 3.17}}]}}, "binding_energy_in_a_second_code_eV": {"about": "r²SCAN single points on the same structures, against a free S atom, with both cells in charge 0 and no correction for their images.", "VASP 6.6.1": 4.59, "our DFT code": 4.61}, "run_times": ["r²SCAN relaxation in our DFT code, 76 runs (261 to 262 atoms): 176 to 4,841 s each on 16 vCPUs (AMD EPYC, AMD EPYC 9755, AMD EPYC 9R45, Intel Xeon, Intel Xeon 6975P-C).", "search of the defect's forms with the learned potential PET-MAD, 4 runs (261 to 262 atoms): 128 to 461 s each on 16 vCPUs (AMD EPYC).", "r²SCAN single point with a search for lower states in our DFT code (262 atoms): 114 s on 32 vCPUs (AMD EPYC).", "r²SCAN rough single points on the proposed forms in our DFT code, 8 runs (261 to 262 atoms): 145 to 270 s each on 16 vCPUs (AMD EPYC, AMD EPYC 9755, Intel Xeon, Intel Xeon 6975P-C).", "relaxations with a learned potential, and not DFT, 20 runs (261 to 262 atoms): 6 to 20 s each on one shared H100.", "r²SCAN single point with a search for lower states in our DFT code, 13 runs (261 to 262 atoms): 15 to 19 s each on one H100.", "HSE06 relaxation in our DFT code, 12 runs (261 to 262 atoms): 275 to 1,365 s each on 32 vCPUs (AMD EPYC, Intel Xeon).", "HSE06 single point with a search for lower states in our DFT code (262 atoms): 55 s on one H200.", "HSE06 single point with a search for lower states in our DFT code, 13 runs (261 to 262 atoms): 54 to 78 s each on one H100.", "r²SCAN relaxation in our DFT code, 21 runs (261 to 262 atoms): 14 to 38 s each on one H100.", "HSE06 relaxation in our DFT code, 8 runs (261 to 262 atoms): 22 to 56 s each on one H100.", "HISS single point with a search for lower states in our DFT code, 11 runs (261 to 262 atoms): 69 to 88 s each on one H100.", "TASK single point with a search for lower states in our DFT code, 9 runs (261 to 262 atoms): 16 to 23 s each on one H100.", "TASK single point with a search for lower states in our DFT code, 2 runs (261 to 262 atoms): 143 to 200 s each on 32 vCPUs (AMD EPYC)."]}